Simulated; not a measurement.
{"film": "amorphous In–Ga–Zn oxide (In:Ga:Zn = 10:1:1)", "defect": "an oxygen vacancy", "method": "Plane-wave PAW DFT in VASP 6.6.1, with the potentials In_d, Ga_d_GW, Zn, O and H, at 450 eV, in a periodic amorphous cell of about 72 metal atoms, made self-consistent at the one k-point (¼, ¼, ¼). Each run begins with a rough one in PBEsol, which in a charged cell gives a BRMIX warning, as it starts from neutral atoms. Every run is a single point at a structure that r²SCAN relaxed in our DFT code, in a cell that a learned potential had quenched. A defect's structure is a minimum from a search about one site. It needn't be the lowest there, nor its charge the stable one. The cell has one defect for about 100 O, and a uniform background cancels any charge. Its O are matched to the perfect film's by the least movement, which also names any vacant site, and a distance from the defect is from the nearest of that site and its H. The O K edge is the absorption of X-rays by one O's 1s electron, in the dipole approximation, as the mean of three polarisations. The cell is made self-consistent, without spin, with a whole 1s electron or half of one taken from that O and from the cell, in the meta-GGA r²SCAN or LAK. With that density held, the empty levels are found at four special k-points. A line's energy is its level, plus the cost in total energy of the whole hole in the same functional, plus one constant for each method, which puts crystalline ZnO's highest peak at 537.6 eV, the median of seven published spectra, which span 1.1 eV. Lines are Gaussians, 1 eV wide at half height, and there are no vibrations or excitations of a second electron. Everything is for 528 to 548 eV. The edge is where the cross-section first reaches 0.25 Mb, the mean energy is weighted by it, and a peak is a maximum that stands out by 3% of the highest. An initial-state shift is the depth of r²SCAN's 1s level with no hole, less the mean in the perfect cell. For that, the levels of the half of the atoms that lie furthest from the defect are aligned with the perfect cell's. The O is the hydroxyl's, or at a vacancy the one within 4 Å whose level the vacancy changes most, up or down. It's compared with the O at the same site of the perfect film. A film's spectrum would be the mean over all its O. The initial-state shifts aren't corrected for the charged defect's periodic images or background. In, Ga and Zn count as bonded to O within 2.65, 2.35 and 2.5 Å, and to H within 2.45, 2.2 and 2.25, and H to O within 1.3.", "film's_making": "The film is modelled by 7 cubic, periodic and stoichiometric cells of 177 atoms, with no surface and no hydrogen of their own. A learned potential cooled each from a melt, at 30 K/ps from 1,900 to 700 K, at no pressure. Most compositions were cooled more slowly, but those like this one then tend to crystallise. 1 more of this film's cells was dropped for beginning to crystallise. r²SCAN relaxed the cells to zero pressure, though a cube keeps a shear stress of about 1 GPa, and aged them: it put a vacancy (neutral, and +2) or a proton at each O, or a hydride beside each metal atom, relaxed, undid that and relaxed again, and kept any form that was over 0.04 eV lower with no O–O or metal–metal bond. A wider search can still find lower ones. A sputtered or ALD film isn't made so, and its structure may differ.", "known_errors": "At three sites in r²SCAN with a whole hole, a 3×3×3 mesh in place of the four k-points changed the cross-section by 1% on average, and moved the edge and peaks by at most 0.1 eV, though a faint peak can come or go. No larger cell was tried, and no second code has repeated a spectrum.", "lab_check": "Six measured peaks of crystalline β-Ga₂O₃, In₂O₃ and Mg(OH)₂ were compared with our nearest ones. On the scale that we had fixed beforehand, from the highest peaks of ZnO and MgO, r²SCAN's with a whole hole were 1.0 eV off on average, or 30% of the peaks' spacing, which misses our bar of 15%. That matched different peaks of MgO, so after seeing the spectra we set the scale here on ZnO alone. On it the miss is 0.5 eV (15%) with a whole hole in either functional, which is no fresh test. Half a hole does as well on the oxides, but gives no separate first peak in the hydroxide. The heights weren't checked, and we found no measured spectrum of a film like these or of a defect.", "series": "O K edges: oxygen vacancies in amorphous In–Ga–Zn oxide (In:Ga:Zn = 10:1:1)", "cell": {"name": "cell 5, site 78", "atoms_with_no_defect": "In60 Ga6 Zn6 O105", "side_Å": 13.35, "film's_density_g/cm³": 6.57}, "charge": "+2", "metals_about_the_vacant_site_in_the_perfect_film": "In2Zn", "atoms_within_4_Å_of_the_defect_or_described_below,_by_their_numbers_in_this_cell,_xyz_in_Å": "the vacant site: 0.00 0.00 0.00; Zn 67: 0.09 0.72 -1.59; O 116: 0.49 -0.51 1.99; O 138: 0.47 2.09 0.12; In 59: -1.86 -1.53 -0.53; In 6: 1.88 1.06 1.40; O 110: -1.06 -0.77 -2.39; O 81: 1.55 -0.93 -2.11; O 78: -1.59 1.82 -2.12; O 166: 3.15 -0.47 0.84; O 88: -1.58 1.39 2.55; O 112: -2.40 -1.89 1.46; O 125: -3.35 0.01 -0.57; In 32: 2.86 -1.74 -0.73; O 127: -0.61 -3.21 -1.08; O 100: 1.34 1.87 -2.57; In 53: -1.13 3.02 1.27; In 7: 1.46 -2.19 2.49; Ga 65: -3.09 1.77 -1.07; In 9: -0.12 0.35 3.83; In 14: 0.19 -2.46 -2.96; In 42: -3.06 -0.09 2.40; O 172: 2.19 -3.15 0.78", "about_this_form": ["A wider search in r²SCAN has since found a lower form at this site and charge."], "O": "atom 138", "is": "the most changed O within 4 Å", "neighbours_(and_how_many_O_each_metal_has)": "In at 2.16 Å (5 O), In at 2.18 Å (5 O), Zn at 2.22 Å (5 O), In at 2.29 Å (6 O)", "from_the_defect_Å": 2.15, "in_the_perfect_film": "In at 2.07 Å (5 O), In at 2.19 Å (5 O), In at 2.19 Å (6 O)", "moved_from_there_Å": 0.94, "initial-state_shift_in_r²SCAN_eV": 0.69, "of_which_the_change_from_the_perfect_film_eV": 0.73, "absorption_in_the_perfect_film": {"cross-section_in_Mb_at_every_0.5_eV_from_528_eV": {"r²SCAN, whole hole": "0.00 0.00 0.00 0.00 0.01 0.06 0.19 0.47 0.87 1.13 1.05 0.79 0.51 0.43 0.46 0.54 0.59 0.54 0.54 0.66 0.78 0.82 0.80 0.68 0.54 0.46 0.39 0.34 0.31 0.28 0.28 0.28 0.27 0.28 0.30 0.32 0.37 0.38 0.36 0.35 0.37", "r²SCAN, half a hole": "0.00 0.00 0.00 0.02 0.05 0.12 0.25 0.50 0.84 1.12 1.22 0.93 0.65 0.58 0.59 0.64 0.61 0.56 0.65 0.81 0.92 1.04 1.03 0.86 0.72 0.59 0.48 0.43 0.37 0.34 0.34 0.31 0.31 0.31 0.33 0.39 0.42 0.40 0.38 0.38 0.41", "LAK, whole hole": "0.00 0.00 0.00 0.00 0.02 0.07 0.21 0.50 0.89 1.09 1.00 0.76 0.50 0.42 0.46 0.54 0.59 0.52 0.51 0.63 0.74 0.78 0.77 0.65 0.51 0.45 0.38 0.34 0.31 0.28 0.27 0.28 0.27 0.28 0.30 0.33 0.38 0.38 0.35 0.34 0.36"}, "peaks_in_eV_(and_Mb)": {"r²SCAN, whole hole": "532.6 (1.14), 535.9 (0.59), 538.7 (0.82)", "r²SCAN, half a hole": "532.9 (1.23), 535.6 (0.64), 538.7 (1.06), 546.0 (0.42)", "LAK, whole hole": "532.5 (1.10), 535.9 (0.59), 538.6 (0.78), 546.2 (0.38)"}, "edge_eV": {"r²SCAN, whole hole": 531.14, "r²SCAN, half a hole": 530.99, "LAK, whole hole": 531.1}, "mean_energy_eV": {"r²SCAN, whole hole": 538.03, "r²SCAN, half a hole": 538.06, "LAK, whole hole": 538.03}}, "absorption_with_the_defect": {"cross-section_in_Mb_at_every_0.5_eV_from_528_eV": {"r²SCAN, whole hole": "0.00 0.00 0.00 0.00 0.01 0.04 0.17 0.45 0.75 1.01 1.09 1.04 0.96 0.81 0.61 0.47 0.49 0.56 0.61 0.60 0.54 0.53 0.57 0.57 0.54 0.50 0.46 0.43 0.44 0.43 0.35 0.32 0.31 0.30 0.29 0.29 0.30 0.34 0.36 0.35 0.35", "r²SCAN, half a hole": "0.00 0.00 0.00 0.00 0.03 0.10 0.27 0.49 0.71 0.94 1.13 1.28 1.26 1.05 0.74 0.60 0.61 0.64 0.72 0.74 0.68 0.68 0.70 0.70 0.69 0.63 0.56 0.56 0.56 0.47 0.42 0.39 0.37 0.35 0.33 0.32 0.36 0.39 0.39 0.38 0.38", "LAK, whole hole": "0.00 0.00 0.00 0.00 0.01 0.05 0.22 0.52 0.77 0.98 1.04 1.00 0.94 0.80 0.59 0.45 0.48 0.55 0.59 0.57 0.50 0.48 0.54 0.56 0.53 0.49 0.45 0.43 0.45 0.42 0.34 0.31 0.30 0.29 0.29 0.29 0.30 0.34 0.35 0.34 0.34"}, "peaks_in_eV_(and_Mb)": {"r²SCAN, whole hole": "532.9 (1.09), 537.2 (0.61), 539.2 (0.58)", "r²SCAN, half a hole": "533.7 (1.29), 537.3 (0.75)", "LAK, whole hole": "532.9 (1.04), 537.2 (0.59), 539.4 (0.56)"}, "edge_eV": {"r²SCAN, whole hole": 531.18, "r²SCAN, half a hole": 530.95, "LAK, whole hole": 531.06}, "mean_energy_eV": {"r²SCAN, whole hole": 537.94, "r²SCAN, half a hole": 537.97, "LAK, whole hole": 537.89}}, "change_from_the_perfect_film_eV": {"edge": {"r²SCAN, whole hole": 0.04, "r²SCAN, half a hole": -0.05, "LAK, whole hole": -0.04}, "mean energy": {"r²SCAN, whole hole": -0.09, "r²SCAN, half a hole": -0.09, "LAK, whole hole": -0.14}}, "run_times": ["r²SCAN ground state, with core levels and field gradients, in VASP, 2 runs (176 to 177 atoms): 521 to 831 s each on 16 vCPUs (AMD EPYC, Intel Xeon).", "r²SCAN single point with a core hole, and its absorption at that density, in VASP, 2 runs (176 to 177 atoms): 1,535 to 3,263 s each on 16 vCPUs (AMD EPYC, Intel Xeon).", "r²SCAN single point with half a core hole, and its absorption at that density, in VASP, 2 runs (176 to 177 atoms): 2,430 to 3,170 s each on 16 vCPUs (AMD EPYC).", "LAK single point with a core hole, and its absorption at that density, in VASP, 2 runs (176 to 177 atoms): 2,460 to 2,461 s each on 16 vCPUs (Intel Xeon).", "LAK ground state, with core levels and field gradients, in VASP, 2 runs (176 to 177 atoms): 804 to 863 s each on 16 vCPUs (AMD EPYC, Intel Xeon)."]}